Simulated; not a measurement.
{"formula": "HgTi2Br6", "space_group": "C2/m", "property": "relaxed structure and formation energy", "method": {"name": "r²SCAN+U+rVV10 (U = 1.4 eV on Ti)", "program": "our DFT code", "known_error": "On oxides and halides with a U in our tests, it missed measured formation enthalpies by 0.03 eV per atom and volumes by 2% on average. Its competing phases and elements may have used any of our builds. Put on one zero, their energies agreed within 0.13 meV per atom in nine of ten, but about one magnetic run in fifty ended in another state."}, "notes": ["A learned potential took the relaxation's first steps, and DFT finished it. No distortion of lower symmetry was looked for, except any that an order of spins or orbitals brings, so the crystal may be unstable against one.", "The values with spin–orbit coupling rest on a further run, with no atom moved and the spins started along c. All the others leave it out. In our tests on six compounds, our DFT code and VASP differed by 0.01 eV per atom on average in the coupling's effect on the formation energy.", "The hull is built from a list of measured and predicted phases of these elements, in the same method. Most of those were relaxed by a learned potential and then loosely by DFT, which in a few left the potential's cell as it was.", "The energies of the metals with a U, and of O₂, F₂ and Cl₂, each have a shift that is fitted to measured formation enthalpies.", "A label such as Br1 counts that element's sites, in the structure's order.", "The formation energy is relative to solid Hg, Ti's fitted energy and solid Br₂.", "Our list of phases has no other structure of this formula, so none was compared.", "In our tests on five chlorides and bromides, the gap in r²SCAN with a U was up to 1.5 eV too narrow.", "r²SCAN+U+rVV10 can choose the wrong magnetic order, or give one to a crystal that really has none.", "A U can give moments to a compound with one d electron that really has none, as it does the metal SrVO₃, and VO₂, whose ions really pair.", "With a U, an order of the d orbitals can distort a crystal far more than it really does."], "caution": "Some of these results are doubtful; see the notes after them.", "structure": {"cell": {"a": 6.473, "b": 11.543, "c": 8.537, "beta": 92.31}, "sites": [["Hg", "2a", 0, 0, 0], ["Ti", "4h", 0, 0.3375, 0.5], ["Br", "4i", 0.3617, 0, 0.6764], ["Br", "8j", 0.1737, 0.1775, 0.3248]], "relaxed_in": "r²SCAN+U+rVV10 (U = 1.4 eV on Ti)", "before_relaxation": {"source": "a calculated one from the Alexandria database", "space_group": "P-31m", "cell": {"a": 6.482, "c": 9.765}, "sites": [["Hg", "1a", 0, 0, 0], ["Ti", "2d", "1/3", "2/3", 0.5], ["Br", "6k", 0.3513, 0, 0.3457]]}}, "values": {"formation_energy_eV_per_atom": -1.19, "energy_above_hull_meV_per_atom": 83, "band_gap_eV": 1.34, "gap_is_direct": false, "least_direct_gap_eV": 1.38, "density_g_per_cm3": 4.04, "volume_Å3_per_atom": 35.41, "magnetic_order": "ferromagnetic", "kind_of_order_is_decided_in_this_method": false, "net_moment_μB_per_formula_unit": 2.0, "formation_energy_with_spin_orbit_eV_per_atom": -1.176, "band_gap_with_spin_orbit_eV": 1.34, "dimensions_of_bonding": 3, "is_polar": false, "nearest_neighbours_Å": {"Ti–Br": 2.54, "Hg–Br": 3.59}, "neighbours": {"Hg": "6 Br (4 at 3.59 and 2 at 3.69 Å)", "Ti": "6 Br (2 at 2.54, 2 at 2.59 and 2 at 2.65 Å) [TiBr₆ octahedron, angles 86 to 95°]", "Br1": "2 Ti at 2.59 Å (93° apart) and 1 Hg at 3.69 Å", "Br2": "2 Ti at 2.54 and 2.65 Å (94° apart) and 1 Hg at 3.59 Å"}, "shortest_distances_of_other_pairs_Å": {"Ti–Ti": 3.75}, "lowest_mixture_of_other_formulas": [{"formula": "TiBr3", "space_group": "P-1", "share_of_atoms": 0.889, "formation_energy_eV_per_atom": -1.432, "structure_is_from": "the Materials Project"}, {"formula": "Hg", "share_of_atoms": 0.111}], "energy_above_that_mixture_meV_per_atom": 83}, "notes_on_the_results": {"notes": ["Another state ties with parallel spins, which are shown by convention.", "The crystal's relaxation began in space group P-31m with 9 atoms in the primitive cell, and didn't keep that symmetry.", "Through its 6 Br, Hg shares corners with 12 Ti. Through its 6 Br, Ti shares edges with 3 Ti, and corners with 6 Hg.", "The crystal's strongest bonds, judged by their lengths, formed layers before its relaxation, and now form a three-dimensional network. A bond that joins them, Hg–Br, has shortened from 4.07 to 3.59 Å.", "The magnetic order is undecided, since the lowest states are too close to rank with confidence.", "The gap depends on the order: in r²SCAN+U+rVV10 and on the same k-points, another state, with opposed spins and no net moment, has a gap that is 0.07 eV wider.", "Occupations of the d shells' natural orbitals, out of 1 for each spin, with U = 1.4 eV on Ti: Ti, majority 0.99, 0.32, 0.23, 0.12, 0.11 and minority 0.25, 0.22, 0.09, 0.08, 0.06.", "The electrons with a U may settle in several states, and this is the lowest that a search found in this cell. The orbitals with a U have less symmetry than the starting structure, and the atoms were free to follow.", "The band gap is indirect, from the zone-boundary point k = (0, 1, 0) to the zone-boundary point k = (0.5, 0.5, −0.5). Both edges of the gap belong to the majority spin. The least direct gap within one spin lies at the zone-boundary point k = (0, 1, 0). Here k is in the reciprocal axes of the conventional cell."]}, "run_times": {"relaxation_and_ground_state": ["The learned potential PET-MAD, first guess at the structure, which DFT may not use (9 atoms): 14 s on 4 vCPUs (AMD EPYC).", "Our DFT code, r²SCAN+U+rVV10 single point, 24 runs: from 11 s (9 atoms, 3×3×3 k-mesh, light settings) to 4.7 min (9 atoms, 75 k-points, spin-polarised, light settings) on 4 vCPUs (Intel Xeon), summing to 16 min.", "Our DFT code, r²SCAN+U+rVV10 single point, 7 runs (18 atoms, spin-polarised, light settings): from 10 s (12 k-points) to 33 s (54 k-points) on 16 vCPUs, summing to 2.2 min.", "Our DFT code, r²SCAN+U+rVV10 search for the lowest filling of the orbitals, 3 runs (9 atoms, 12 k-points, spin-polarised, light settings): 43 s to 11 min each on 4 vCPUs (Intel Xeon), summing to 23 min.", "Our DFT code, r²SCAN+U+rVV10 relaxation, 9 runs (spin-polarised): from 11 s (9 atoms, 32 k-points, 2 steps) to 53 s (18 atoms, 16 k-points, 6 steps) on 16 vCPUs (Intel Xeon), summing to 5.2 min.", "Our DFT code, r²SCAN+U+rVV10 single point with band energies, 3 runs (9 atoms, 144 k-points, spin-polarised): from 11 s (bands at 15 k-points) to 21 s (bands at 42 k-points) on 16 vCPUs (Intel Xeon), summing to 50 s.", "Our DFT code, r²SCAN+U+rVV10 single point with band energies (9 atoms, 3×3×3 k-mesh, bands at 15 k-points, spin-polarised): 36 s on 4 vCPUs (Intel Xeon).", "Our DFT code, r²SCAN+U+rVV10+SOC single point with band energies (9 atoms, 3×3×3 k-mesh, bands at 15 k-points): 21 s on 16 vCPUs (Intel Xeon).", "Together these used 4.9 vCPU-hours."]}}